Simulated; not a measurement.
{"formula": "ZnInPS", "space_group": "R3m", "property": "point defect", "of": {"defect": "Li on Zn's site"}, "method": {"name": "DD-RSH-CAM supercell at one k-point, with the atoms held where r²SCAN left them after a search in PBEsol, and corrected for its size", "program": "VASP 6.6.1, with our DFT code for the band gap and the permittivities, and pydefect 0.10.1 for the correction", "known_error": "Four deep acceptors' levels were 0.4 to 1.2 eV deeper than measured."}, "notes": ["Charges from +1 to −1 were calculated, in a supercell of 48 atoms whose images lie 10.6 Å apart. There, at one mean-value k-point, away from Γ, VASP relaxed ten defect structures with PBEsol, and then, with r²SCAN, the best at each charge that the defect held. A relaxation stops, often at its first step in the second functional, once it is predicted to gain under 4 meV more in the first or 8 meV in the second, and that gain is counted. One that runs out of steps may have up to 50 meV left. The size correction (after Kumagai and Oba) uses a static permittivity of 10.3 to 11.5 by axis.", "Only the nearest neighbours are listed, so longer bonds may be left out.", "A shallow level's depth isn't the hybrid's own, since the model takes its mass and permittivity from the study in r²SCAN.", "The remaining notes are on the crystal's structure and ground state.", "The gap in r²SCAN is typically 20 to 30% too narrow, by our tests."], "caution": "Some of these results are doubtful; see the notes after them.", "values": {"host_band_gap_eV": 1.95, "stable_charges": [0, -1], "transition_levels": [{"charges": "0/-1", "above_valence_band_eV": 0.05, "below_conduction_band_eV": 1.9, "kind": "shallow acceptor"}]}, "structure": {"cell": {"a": 4.033, "c": 19.538}, "sites": [["Zn", "3a", 0, 0, 0], ["In", "3a", 0, 0, 0.4977], ["P", "3a", 0, 0, 0.1196], ["S", "3a", 0, 0, 0.6279]], "relaxed_in": "r²SCAN", "starting_structure": "a calculated one from the Alexandria database"}, "ground_state": {"method": "r²SCAN", "program": "our DFT code", "energy_above_hull_meV_per_atom": 67, "magnetic_order": "none"}, "notes_on_the_results": {"notes": ["VASP then ran DD-RSH-CAM on two of the defect's structures and on the perfect cell, with the atoms held. Those are the states that were stable in r²SCAN or might become so, and the hybrid hasn't tested any other charge. The valence-band top is the perfect cell's highest level, moved by r²SCAN's step from its k-point to the true top, and the gap of 2.0 eV is DD-RSH-CAM's by our DFT code. DD-RSH-CAM's share of exact exchange falls from 100% at short range to 14% at long range, which is the inverse of the crystal's electronic permittivity, and is half way between at 0.4 Å.", "As the Fermi level rises through the gap, the defect's charge goes from 0 to −1. (0/−1) is shallow: no deeper state of its hole was found, and a hydrogen-like model with a calculated band mass of 0.48 free-electron masses binds it by roughly 0.054 eV. No positive state was found to be stable in the gap.", "Counting from the valence-band top, the study from r²SCAN's energies, in HSE06's gap of 1.7 eV, has (0/−1) shallow, about 0.054 eV from the valence-band top by a hydrogen-like model.", "At a charge of −1, it has 1 P at 2.46 Å and 3 S at 2.52 Å, where Zn had 1 P at 2.34 Å and 3 S at 2.45 Å.", "In DD-RSH-CAM some of the charge is in a band at a charge of 0, so that state is left out.", "These further numbers aren't settled. A state at a charge of 0 isn't counted, since some of the charge is in a band. If it is counted, then by DD-RSH-CAM's own states, at 0 and −1, (0/−1) lies 0.17 eV above the valence-band top. The energy of so spread a hole depends on the cell. At its one k-point, the perfect crystal's highest filled level lies 0.30 eV below the valence-band top, and the hole gains up to 0.24 eV by exchange with itself."]}, "run_times": {"this_property": ["Our DFT code, r²SCAN DFPT permittivity and Born charges with their ground state (4 atoms, 256 k-points, 864-point k-mesh for the density and further k-points of its own for the field's response): 45 s on 4 vCPUs (AMD EPYC).", "Our DFT code, RPA@r²SCAN dielectric matrix at one q-point with its ground state (4 atoms, 4 k-points, 824 empty bands, 150 eV screening cutoff): 15 s on 4 vCPUs (Intel Xeon).", "Our DFT code, DD-RSH-CAM single point (4 atoms, 196 k-points): 28 s on 16 vCPUs (Intel Xeon).", "Our DFT code, r²SCAN single point (4 atoms, 108 k-points): 3 s on 4 vCPUs (AMD EPYC).", "Our DFT code, HSE06 single point (4 atoms, 196 k-points): 11 s on 16 vCPUs (AMD EPYC).", "Our DFT code, r²SCAN single point with band energies (4 atoms, 196 k-points, bands at 4 k-points): 3 s on 4 vCPUs (AMD EPYC).", "Our DFT code, r²SCAN DFPT Γ-point phonons, permittivity and Born charges with their ground state (4 atoms, 256 k-points, 864-point k-mesh for the density and further k-points of its own for the field's response): 21 s on 16 vCPUs (AMD EPYC).", "pydefect, finite-size charge corrections, 10 runs: 2 to 3 s each on 4 vCPUs (AMD EPYC), summing to 28 s.", "Its runs, timed or not, include those on the perfect crystal, and the semilocal search for the defect's structures."]}}